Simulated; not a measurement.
{"formula": "FeNi4Pt", "space_group": "C2/m", "property": "relaxed structure and formation energy", "method": {"name": "r²SCAN", "program": "dft", "known_error": "On magnetic metals in our tests, it missed measured formation enthalpies by 0.08 eV per atom and volumes by 2% on average. Its competing phases and elements may have used any of our builds. Put on one zero, their energies agreed within 0.13 meV per atom in nine of ten, but about one magnetic run in fifty ended in another state."}, "notes": ["A learned potential took the relaxation's first steps, and DFT finished it. No distortion of lower symmetry was looked for, except any that an order of spins or orbitals brings, so the crystal may be unstable against one.", "The values with spin–orbit coupling rest on a further run, with no atom moved and the spins started along c. All the others leave it out.", "The hull is built from a list of measured and predicted phases of these elements, in the same method. Most of those were relaxed by a learned potential and then loosely by DFT, which in a few left the potential's cell as it was.", "In our tests the cohesive energies of 22 transition metals missed by 0.4 eV per atom on average, and a compound carries its elements' errors in proportion.", "The states at the Fermi level are averaged over about 0.1 eV.", "A label such as Ni1 counts that element's sites, in the structure's order.", "The formation energy is relative to ferromagnetic bcc Fe, ferromagnetic fcc Ni and fcc Pt.", "Our list of phases has no other structure of this formula, so none was compared.", "r²SCAN puts the magnetic metals Cr, Fe and Co too low in energy beside many of their compounds, so one that has been made can seem unstable, most of all where that element is among its competing phases. In our tests, the formation energies of CoSb, Co₂P, Zr₂Co, HfCo₂, FeGe, FeSi and Cr₃Si lay about 0.1 to 0.2 eV per atom above measured ones, but those of Pt's alloys with Cr or Fe (CrPt₃, FePt, FePt₃ and Fe₃Pt) lay about as far below.", "r²SCAN can give a metal moments that are too large, or that the real one lacks, and can choose the wrong order."], "structure": {"cell": {"a": 8.003, "b": 3.597, "c": 5.117, "beta": 108.5}, "sites": [["Fe", "2a", 0, 0, 0], ["Ni", "4i", 0.3289, 0, 0.1591], ["Ni", "4i", 0.3355, 0, 0.6774], ["Pt", "2c", 0, 0, 0.5]], "relaxed_in": "r²SCAN", "before_relaxation": {"source": "a calculated one from the Alexandria database", "space_group": "Immm", "cell": {"a": 4.06, "b": 5.046, "c": 7.062}, "sites": [["Fe", "2a", 0, 0, 0], ["Ni", "8l", 0, 0.2504, 0.3342], ["Pt", "2d", 0.5, 0, 0.5]]}}, "values": {"formation_energy_eV_per_atom": -0.143, "energy_above_hull_meV_per_atom": 19, "cohesive_energy_eV_per_atom": 4.97, "band_gap_eV": 0.0, "states_at_fermi_level_per_eV_per_atom": 0.59, "unenhanced_sommerfeld_coefficient_mJ_per_K2_per_mol_of_atoms": 1.38, "density_g_per_cm3": 11.55, "volume_Å3_per_atom": 11.64, "magnetic_order": "ferromagnetic", "kind_of_order_is_decided_in_this_method": true, "net_moment_μB_per_formula_unit": 6.38, "formation_energy_with_spin_orbit_eV_per_atom": -0.141, "band_gap_with_spin_orbit_eV": 0.0, "states_at_fermi_level_with_spin_orbit_per_eV_per_atom": 0.62, "dimensions_of_bonding": 3, "is_polar": false, "nearest_neighbours_Å": {"Ni–Ni": 2.48, "Fe–Ni": 2.5, "Ni–Pt": 2.55}, "neighbours": {"Fe": "10 Ni (2 at 2.50, 4 at 2.51 and 4 at 2.55 Å) and 2 Pt at 2.56 Å [cuboctahedron]", "Ni1": "7 Ni at 2.48 to 2.64 Å, 3 Fe (1 at 2.50 and 2 at 2.55 Å) and 2 Pt at 2.58 Å [cuboctahedron]", "Ni2": "7 Ni at 2.48 to 2.64 Å, 2 Fe at 2.51 Å and 3 Pt (1 at 2.55 and 2 at 2.56 Å) [cuboctahedron]", "Pt": "10 Ni (2 at 2.55, 4 at 2.56 and 4 at 2.58 Å) and 2 Fe at 2.56 Å [cuboctahedron]"}, "shortest_distances_of_other_pairs_Å": {"Fe–Fe": 3.6, "Pt–Pt": 3.6}, "lowest_mixture_of_other_formulas": [{"formula": "FeNi2Pt", "space_group": "P4/mmm", "share_of_atoms": 0.667, "formation_energy_eV_per_atom": -0.242, "structure_is_from": "Alexandria"}, {"formula": "Ni", "share_of_atoms": 0.333}], "energy_above_that_mixture_meV_per_atom": 19}, "notes_on_the_results": {"notes": ["The crystal's relaxation began in space group Immm with 6 atoms in the primitive cell, and didn't keep that symmetry."]}, "run_times": {"relaxation_and_ground_state": ["The learned potential PET-OMat, first guess at the structure, which DFT may not use (6 atoms): 9 s on 4 vCPUs (AMD EPYC).", "r²SCAN single point, 13 runs: from 11 s (6 atoms, 144 k-points, spin-polarised) to 54 s (6 atoms, 1,296 k-points, spin-polarised) on 4 vCPUs (Intel Xeon), summing to 6.4 min.", "r²SCAN single point, 17 runs (spin-polarised): from 8 s (6 atoms, 1,280 k-points) to 90 s (24 atoms, 160 k-points, light settings) on 16 vCPUs, summing to 7.8 min.", "r²SCAN relaxation, 11 runs (spin-polarised): from 13 s (6 atoms, 1,296 k-points, 4 steps) to 2.3 min (12 atoms, 288 k-points, 13 steps) on 16 vCPUs (Intel Xeon), summing to 5.9 min.", "r²SCAN single point with band energies, 2 runs (6 atoms, 1,280 k-points, spin-polarised): 23 s (bands at 437 k-points) and 31 s (bands at 436 k-points) on 16 vCPUs (Intel Xeon).", "r²SCAN single point with density of states (6 atoms, 288 k-points, 2,304-point k-mesh for the density of states, spin-polarised): 15 s on 16 vCPUs (Intel Xeon).", "r²SCAN+SOC single point with density of states (6 atoms, 288 k-points, 2,304-point k-mesh for the density of states): 1.7 min on 16 vCPUs (Intel Xeon).", "Together these used 4.9 vCPU-hours."]}}